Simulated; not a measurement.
{"formula": "Rb2P3", "space_group": "Fddd", "property": "spin–orbit splittings at the band edges", "method": {"name": "r²SCAN with spin–orbit coupling", "program": "dft", "known_error": "In our tests on 11 semiconductors with no atom heavier than tellurium, r²SCAN's split-off energies were typically 5% under the measured ones (in Carrier and Wei, arXiv:cond-mat/0403409), while its gaps are usually too narrow, and its spin splittings have had only one test against measurement (Sakano et al., arXiv:1205.3005)."}, "notes": ["The bands, and so the gap, were made self-consistent with spin–orbit coupling, with no atom moved.", "The crystal has an inversion, which with time reversal keeps every level twofold, so no band's spins are split.", "Coordinates of k are in the reciprocal axes of the conventional cell.", "The remaining notes are on the crystal's structure and ground state.", "The gap in r²SCAN+rVV10 is typically 20 to 30% too narrow, by our tests."], "values": {"r²SCAN_gap_without_the_coupling_eV": 1.34, "r²SCAN_gap_with_the_coupling_eV": 1.34, "valence_top_at": "near k = (0, 0, 0.58)", "conduction_bottom_at": "near k = (0, 0, 0.42)", "valence_spin_splitting_meV": 0, "valence_spin_splitting_coefficient_α_eV_Å": 0, "conduction_spin_splitting_meV": 0, "conduction_spin_splitting_coefficient_α_eV_Å": 0}, "structure": {"origin_choice": 2, "cell": {"a": 8.49, "b": 15.282, "c": 19.283}, "sites": [["Rb", "16g", 0.125, 0.125, 0.2514], ["Rb", "16g", 0.125, 0.125, 0.4858], ["P", "16f", 0.125, 0.4846, 0.125], ["P", "32h", 0.0956, 0.3045, 0.877]], "relaxed_in": "r²SCAN+rVV10", "starting_structure": "a calculated one from the Open Quantum Materials Database"}, "ground_state": {"method": "r²SCAN+rVV10", "program": "dft", "energy_above_hull_meV_per_atom": 0, "magnetic_order": "none"}, "notes_on_the_results": {"notes": ["Without the coupling, neither edge is a threefold level that lies clear of the other bands, so no split-off energy is given."]}, "run_times": {"this_property": ["r²SCAN single point, 2 runs (20 atoms): 17 s (3×3×3 k-mesh) and 29 s (60 k-points) on 4 vCPUs (Intel Xeon).", "r²SCAN single point with band energies (20 atoms, 3×3×3 k-mesh, bands at 52 k-points): 20 s on 16 vCPUs (Intel Xeon).", "r²SCAN single point with band energies, 2 runs (20 atoms, 3×3×3 k-mesh): 17 s (bands at 8 k-points) and 23 s (bands at 10 k-points) on 4 vCPUs (Intel Xeon).", "r²SCAN+SOC single point with band energies (20 atoms, 3×3×3 k-mesh, with a search for the band edges over many further k-points): 24 s on 16 vCPUs (Intel Xeon).", "Together these used 17 vCPU-minutes."]}}